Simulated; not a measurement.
{"formula": "ZrPt6Ga", "space_group": "P4/mmm", "property": "electric field gradients and quadrupole couplings", "method": {"name": "r²SCAN", "program": "dft", "known_error": "These runs use's own PAW data, which differ from the ground state's."}, "notes": ["The gradients are for atoms at rest. Vzz is the tensor's principal value of largest size. A coupling is the size of eQVzz/h, for the isotope's tabulated quadrupole moment Q (Stone, IAEA, INDC(NDS)-0833, 2021). A site's number counts its element's sites in the structure's order.", "Spin–orbit coupling is left out, which can move the gradients at and beside Pt. In our tests it moved some heavy elements' by next to nothing, and Bi's in Bi₂Se₃ by over half."], "caution": "Some of these results are doubtful; see the notes after them.", "structure": {"cell": {"a": 3.982, "c": 7.879}, "sites": [["Zr", "1a", 0, 0, 0], ["Pt", "1c", 0.5, 0.5, 0], ["Pt", "1d", 0.5, 0.5, 0.5], ["Pt", "4i", 0, 0.5, 0.2541], ["Ga", "1b", 0, 0, 0.5]], "relaxed_in": "r²SCAN", "starting_structure": "a calculated one from the Alexandria database"}, "values": {"sites": {"Zr": {"Vzz_1e21_V_per_m2": 0.36, "asymmetry": 0.0, "isotope": "91Zr", "quadrupole_coupling_size_MHz": 1.54, "highest_NQR_line_MHz": 0.461}, "Pt1": {"Vzz_1e21_V_per_m2": -8.92, "asymmetry": 0.0, "Vzz_axis": "along c"}, "Pt2": {"Vzz_1e21_V_per_m2": -11.9, "asymmetry": 0.0, "Vzz_axis": "along c"}, "Pt3": {"Vzz_1e21_V_per_m2": -11.5, "asymmetry": 0.02, "Vzz_axis": "at right angles to c"}, "Ga": {"Vzz_1e21_V_per_m2": 0.04}}}, "ground_state": {"method": "r²SCAN", "program": "dft", "energy_above_hull_meV_per_atom": 0, "magnetic_order": "none"}, "notes_on_the_results": {"notes": ["By Löwdin's projections in the DFT code, Pt1's d orbitals hold 8.96 electrons, and dxy + dx²−y² − (dxz + dyz)/2 − dz² is 0.00, with z along the axis of Vzz; Pt2's d orbitals hold 8.99 electrons, and dxy + dx²−y² − (dxz + dyz)/2 − dz² is +0.05, with z along the axis of Vzz; Pt3's d orbitals hold 8.98 electrons, and dxy + dx²−y² − (dxz + dyz)/2 − dz² is +0.02, with z along the axis of Vzz. These counts move charge from anions to cations, so they compare only between sites with like neighbours, and to about 0.03 electron. A positive imbalance makes Vzz more positive, but uneven p orbitals, which aren't counted, often outweigh it.", "The gradient at Pt1, Pt2 and Pt3 is what is left of large parts that cancel.", "At Zr and Ga, a coarser mesh of k-points may change the gradient by up to a quarter, or by 0.04 × 10²¹ V/m² where it is small.", "We haven't compared a gradient at Pt1, Pt2 and Pt3 with measurement, so the known error doesn't cover it.", "At Ga the asymmetry comes out as 0.00, and 69Ga's coupling and highest NQR line as 0.147 and 0.074 MHz. Only Vzz is given as a value, and it shows only that the gradient is near zero, since in a metal so small a one may be mostly the k-mesh's noise."]}, "run_times": {"this_property": ["r²SCAN single point with electric field gradients (8 atoms, 3,150 k-points): 2.5 min on 4 vCPUs (Intel Xeon).", "r²SCAN single point with electric field gradients on a coarser k-mesh as a check (8 atoms, 1,536 k-points): 60 s on 4 vCPUs (Intel Xeon).", "r²SCAN single point (8 atoms, 810 k-points): 22 s on 4 vCPUs (AMD EPYC).", "Together these used 15 vCPU-minutes."]}}